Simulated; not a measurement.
{"material": "PbBi₂Te₄ on In₂Se₃-oct", "family": "stacked monolayers of unlike semiconductors", "design": {"first": "In2Se3-oct", "second": "PbBi2Te4"}, "what": "The band offsets of one monolayer on another. The barrier for an electron is the second sheet's conduction edge less the first's, and for a hole the first's valence edge less the second's. Where a sheet's two faces are of different elements, the one named last faces the other sheet. A polar sheet's free structure may be given either way up. No sheet's stability was tested. Structures are Cartesian, in Å.", "method": "The programs are VASP 6.6.1 (our patched build r9) and our DFT code, both without spin polarisation. Each free sheet is relaxed in r²SCAN+rVV10 in VASP, within its structure type, after a rough relaxation in PBEsol. Its band edges against the vacuum are from HSE06 in VASP, plus a shift by spin–orbit coupling. Its r²SCAN edges, which are given for comparison, are also VASP's, without the coupling. For In₂Se₃-oct, the spin–orbit shift is from r²SCAN in VASP. The rise in the vacuum level across In₂Se₃-oct is from HSE06 in VASP, without the coupling. For PbBi₂Te₄, the spin–orbit shift is the difference between HSE06's bands with and without the coupling, in our DFT code. That sheet's bands are then interpolated onto a finer k-mesh, with the help of r²SCAN's bands with the coupling, also from our DFT code. A slightly strained common cell gives the spacing, the binding and the dipole that joining makes, which is added to the offsets. The stack is relaxed in r²SCAN+rVV10 in VASP, with no dipole correction, and then in our DFT code, with a dipole correction, to forces of 0.03 eV/Å. Its binding and dipole are from single points in r²SCAN+rVV10 in our DFT code, with a dipole correction and without spin–orbit coupling. The common cell stands for a twisted or incommensurate stack, on which the spacing and binding depend. The sheets' mixing of states and screening of each other are left out, as are excitons, and an alloy is one ordered cell. The check against measurements used only VASP, with spin–orbit shifts from r²SCAN, so the steps in our DFT code are untested against measurement.", "check_against_measurements": {"summary": "No barrier for electrons was scored against a measurement in this family. Five between dichalcogenides of Mo, W or Pt were missed by 0.07 eV on average (Baranowski 2017, Li 2021, Catanzaro 2023, Zhao 2024, Zhang 2025). The one that was found for another sheet, from MoS₂ into BN, is converted from two measurements for holes that disagree (Xing 2020, Huberich 2026), and the calculation is 1.3 eV under their mean. The barrier for holes failed its check, mostly through doubtful measurements that it missed by up to 2.8 eV, as from WSe₂ into SnS₂ (Zribi 2019). It was 0.4 to 0.5 eV too small into BN from three dichalcogenides (Ulstrup 2019, Sushko 2020, Magorrian 2022), and 0.4 too large from MoSe₂ into PbI₂ (Xiao 2020). From WS₂ into GaS it is 0.97 eV, against 0.58 for stoichiometric GaS and 0.92 for a sulphur-poor film (Lu 2021). The least change below is a guess from those misses. No binding energy was checked.", "properties": {"barrier for electrons": {"bar": "unchecked", "least_change_taken_as_resolved": "0.6 eV"}}, "failed": {"barrier for holes": "an error in a change of 1.12 eV, against a bar of 0.35 and 1.07 for predicting no change, mostly through three doubtful measurements among nine"}}, "caution": "Some of these results are doubtful; see the notes after them.", "first": {"name": "In2Se3-oct", "formula": "In2Se3", "structure_type": "the polar α form, whose octahedral In is nearer the other sheet for oct, and whose tetrahedral In for tet", "edges_against_the_facing_vacuum_eV": {"r2SCAN": {"valence": -6.705, "conduction": -5.499}, "HSE06": {"valence": -6.989, "conduction": -5.432}, "HSE06_with_spin_orbit_shift": {"valence": -6.934, "conduction": -5.43}}, "edges_in_this_cell's_zone": ["Γ", "Γ"], "gap_eV": 1.504, "least_direct_gap_eV": 1.504, "vacuum_rise_from_far_to_facing_side_eV": 1.433, "before_relaxing": {"symbols": ["Se", "In", "Se", "In", "Se"], "cell": [[4.0348, 0.0, 0.0], [-2.0174, 3.494239, 0.0], [0.0, 0.0, 20.217328]], "positions": [[0.0, 0.0, 7.0], [0.0, 2.329493, 8.199109], [0.0, 2.329493, 10.819109], [2.0174, 1.164746, 12.018218], [0.0, 0.0, 13.217328]]}, "relaxed": {"symbols": ["Se", "In", "Se", "In", "Se"], "cell": [[4.032916, 0.0, 0.0], [-2.016458, 3.492607, 0.0], [0.0, 0.0, 20.744168]], "positions": [[0.0, 0.0, 7.0], [-0.0, 2.328405, 8.237844], [-0.0, 2.328405, 10.748834], [2.016458, 1.164202, 12.42927], [0.0, 0.0, 13.744168]]}}, "second": {"name": "PbBi2Te4", "formula": "PbBi2Te4", "structure_type": "seven planes, like GeBi₂Te₄", "edges_against_the_facing_vacuum_eV": {"r2SCAN": {"valence": -5.625, "conduction": -4.274}, "HSE06": {"valence": -5.757, "conduction": -4.276}, "HSE06_with_spin_orbit_shift": {"valence": -5.534, "conduction": -5.085}}, "edges_in_this_cell's_zone": ["0.12 Å⁻¹ from Γ", "Γ"], "gap_eV": 0.449, "least_direct_gap_eV": 0.602, "vacuum_rise_from_far_to_facing_side_eV": 0.0, "before_relaxing": {"symbols": ["Bi", "Te", "Te", "Pb", "Te", "Bi", "Te"], "cell": [[4.467684, -0.0, 0.0], [-2.233842, 3.869128, 0.0], [0.0, 0.0, 25.323528]], "positions": [[0.0, -0.0, 16.65275], [0.0, 2.579418, 14.619537], [2.233842, 1.289709, 18.323528], [2.233842, 1.289709, 12.661764], [0.0, 0.0, 10.703991], [0.0, 2.579418, 8.670778], [2.233842, 1.289709, 7.0]]}, "relaxed": {"symbols": ["Bi", "Te", "Te", "Pb", "Te", "Bi", "Te"], "cell": [[4.429005, 0.0, 0.0], [-2.214503, 3.835631, 0.0], [0.0, 0.0, 25.330709]], "positions": [[2.214503, 3.835631, 16.651741], [0.0, 2.557087, 14.618971], [2.214503, 1.278544, 18.330709], [2.214503, 1.278544, 12.665354], [4.429005, 0.0, 10.711737], [0.0, 2.557087, 8.678968], [2.214503, 1.278544, 7.0]]}}, "alignment": "type II, with electrons in In₂Se₃-oct and holes in PbBi₂Te₄, 0.27 eV apart", "barriers_from_first_into_second_eV": {"electron": 0.178, "hole": -1.233}, "stack": {"principal_strains": [[-0.0156, -0.0156], [0.0164, 0.0164]], "spacing_A": 3.437, "rigid_binding_meV_per_A2": 13.6, "rise_of_second_sheet_by_the_dipole_eV": -0.167, "before_relaxing": {"symbols": ["Se", "In", "Se", "In", "Se", "Se", "In", "Se", "In", "Se", "Se", "In", "Se", "In", "Se", "Se", "In", "Se", "In", "Se", "Se", "In", "Se", "In", "Se", "Se", "In", "Se", "In", "Se", "Se", "In", "Se", "In", "Se", "Se", "In", "Se", "In", "Se", "Se", "In", "Se", "In", "Se", "Bi", "Te", "Te", "Pb", "Te", "Bi", "Te", "Bi", "Te", "Te", "Pb", "Te", "Bi", "Te", "Bi", "Te", "Te", "Pb", "Te", "Bi", "Te", "Bi", "Te", "Te", "Pb", "Te", "Bi", "Te", "Bi", "Te", "Te", "Pb", "Te", "Bi", "Te", "Bi", "Te", "Te", "Pb", "Te", "Bi", "Te", "Bi", "Te", "Te", "Pb", "Te", "Bi", "Te"], "cell": [[11.909918, 0.0, 0.0], [-5.954959, 10.314291, 0.0], [0.0, 0.0, 35.503877]], "positions": [[0.0, 0.0, 7.0], [-0.0, 2.292065, 8.237844], [-0.0, 2.292065, 10.748834], [1.984986, 1.146032, 12.42927], [0.0, 0.0, 13.744168], [-1.984986, 3.438097, 7.0], [-1.984987, 5.730162, 8.237844], [-1.984987, 5.730162, 10.748834], [-0.0, 4.584129, 12.42927], [-1.984986, 3.438097, 13.744168], [-3.969973, 6.876194, 7.0], [-3.969973, 9.168259, 8.237844], [-3.969973, 9.168259, 10.748834], [-1.984987, 8.022226, 12.42927], [-3.969973, 6.876194, 13.744168], [3.969973, 0.0, 7.0], [3.969973, 2.292065, 8.237844], [3.969973, 2.292065, 10.748834], [5.954959, 1.146032, 12.42927], [3.969973, 0.0, 13.744168], [1.984986, 3.438097, 7.0], [1.984986, 5.730162, 8.237844], [1.984986, 5.730162, 10.748834], [3.969972, 4.584129, 12.42927], [1.984986, 3.438097, 13.744168], [-0.0, 6.876194, 7.0], [-0.0, 9.168259, 8.237844], [-0.0, 9.168259, 10.748834], [1.984986, 8.022226, 12.42927], [-0.0, 6.876194, 13.744168], [7.939945, 0.0, 7.0], [7.939945, 2.292065, 8.237844], [7.939945, 2.292065, 10.748834], [9.924932, 1.146032, 12.42927], [7.939945, 0.0, 13.744168], [5.954959, 3.438097, 7.0], [5.954959, 5.730162, 8.237844], [5.954959, 5.730162, 10.748834], [7.939945, 4.584129, 12.42927], [5.954959, 3.438097, 13.744168], [3.969972, 6.876194, 7.0], [3.969972, 9.168259, 8.237844], [3.969972, 9.168259, 10.748834], [5.954959, 8.022226, 12.42927], [3.969972, 6.876194, 13.744168], [3.712833, 3.116941, 18.852136], [6.264959, 3.608097, 20.884906], [4.563541, 5.572724, 17.173168], [4.563541, 5.572724, 22.838523], [2.862125, 7.537351, 24.79214], [6.264959, 3.608097, 26.824909], [4.563541, 5.572724, 28.503877], [-1.391418, 9.010821, 18.852136], [1.160708, 9.501978, 20.884906], [5.41425, 1.152313, 17.173168], [5.41425, 1.152313, 22.838523], [3.712834, 3.11694, 24.79214], [1.160708, 9.501978, 26.824909], [5.41425, 1.152313, 28.503877], [-0.54071, 4.590411, 18.852136], [2.011416, 5.081568, 20.884906], [0.309999, 7.046194, 17.173168], [0.309999, 7.046194, 22.838523], [-1.391417, 9.010821, 24.79214], [2.011416, 5.081568, 26.824909], [0.309999, 7.046194, 28.503877], [0.309999, 0.17, 18.852136], [2.862125, 0.661157, 20.884906], [1.160708, 2.625783, 17.173168], [1.160708, 2.625783, 22.838523], [-0.540709, 4.59041, 24.79214], [2.862125, 0.661157, 26.824909], [1.160708, 2.625783, 28.503877], [7.115666, 6.063881, 18.852136], [-2.242126, 6.555038, 20.884906], [-3.943543, 8.519664, 17.173168], [-3.943543, 8.519664, 22.838523], [0.31, 0.17, 24.79214], [-2.242126, 6.555038, 26.824909], [-3.943543, 8.519664, 28.503877], [7.966375, 1.64347, 18.852136], [10.518501, 2.134627, 20.884906], [8.817083, 4.099254, 17.173168], [8.817083, 4.099254, 22.838523], [7.115667, 6.063881, 24.79214], [10.518501, 2.134627, 26.824909], [8.817083, 4.099254, 28.503877], [2.862124, 7.537351, 18.852136], [5.41425, 8.028508, 20.884906], [3.712833, 9.993134, 17.173168], [3.712833, 9.993134, 22.838523], [7.966376, 1.64347, 24.79214], [5.41425, 8.028508, 26.824909], [3.712833, 9.993134, 28.503877]]}, "relaxed": {"symbols": ["Se", "In", "Se", "In", "Se", "Se", "In", "Se", "In", "Se", "Se", "In", "Se", "In", "Se", "Se", "In", "Se", "In", "Se", "Se", "In", "Se", "In", "Se", "Se", "In", "Se", "In", "Se", "Se", "In", "Se", "In", "Se", "Se", "In", "Se", "In", "Se", "Se", "In", "Se", "In", "Se", "Bi", "Te", "Te", "Pb", "Te", "Bi", "Te", "Bi", "Te", "Te", "Pb", "Te", "Bi", "Te", "Bi", "Te", "Te", "Pb", "Te", "Bi", "Te", "Bi", "Te", "Te", "Pb", "Te", "Bi", "Te", "Bi", "Te", "Te", "Pb", "Te", "Bi", "Te", "Bi", "Te", "Te", "Pb", "Te", "Bi", "Te", "Bi", "Te", "Te", "Pb", "Te", "Bi", "Te"], "cell": [[11.909918, 0.0, 0.0], [-5.954959, 10.314291, 0.0], [0.0, 0.0, 35.622518]], "positions": [[0.020691, -0.048826, 7.096197], [0.029132, 2.249227, 8.357648], [0.018702, 2.21996, 10.865252], [2.012856, 1.118006, 12.603021], [0.035891, -0.036885, 13.951644], [-1.971215, 3.374947, 7.088621], [-1.98051, 5.678169, 8.336525], [-1.975261, 5.678694, 10.84048], [0.039861, 4.524973, 12.478534], [-1.904045, 3.381755, 13.902698], [7.934134, 6.831304, 7.091946], [-3.95713, 9.114518, 8.377363], [-3.960367, 9.136268, 10.888406], [-1.982665, 7.972546, 12.53795], [7.976349, 6.801908, 13.927936], [3.975134, -0.045999, 7.099315], [3.989534, 2.239128, 8.385347], [3.991836, 2.256122, 10.89388], [5.953101, 1.114433, 12.611734], [3.977216, -0.071115, 13.933592], [2.016561, 3.380917, 7.08086], [1.992711, 5.688971, 8.322199], [2.025017, 5.69042, 10.824843], [4.026321, 4.570629, 12.566122], [2.032874, 3.439851, 13.88522], [0.001131, 6.83312, 7.060415], [0.012718, 9.115575, 8.352612], [0.004733, 9.143709, 10.85772], [1.98802, 7.995194, 12.514352], [0.012124, 6.8082, 13.83061], [7.95453, -0.033273, 7.101676], [7.959577, 2.251009, 8.394732], [7.958362, 2.233853, 10.903383], [9.940217, 1.077605, 12.604513], [7.932399, -0.054892, 13.927854], [5.973508, 3.39394, 7.11912], [5.953415, 5.690022, 8.383979], [6.001757, 5.693325, 10.89318], [7.984381, 4.509244, 12.595203], [5.982652, 3.409057, 13.95463], [3.992128, 6.848811, 7.087202], [3.984326, 9.137019, 8.372111], [4.005614, 9.123442, 10.881823], [5.991844, 7.980546, 12.612476], [3.961125, 6.873468, 13.900484], [3.695522, 3.146091, 18.982593], [6.243877, 3.644436, 20.979156], [4.549125, 5.592053, 17.349577], [4.54573, 5.609172, 22.921063], [2.843411, 7.57565, 24.843958], [6.246179, 3.648318, 26.85204], [4.542058, 5.613653, 28.491584], [-1.41226, 9.068225, 18.993773], [1.150391, 9.54987, 20.987161], [5.406479, 1.19058, 17.327026], [5.397742, 1.193239, 22.921032], [3.693274, 3.153261, 24.847464], [1.142765, 9.543709, 26.851812], [5.397204, 1.191326, 28.492266], [-0.56985, 4.627838, 19.001339], [1.993057, 5.113927, 20.986529], [0.308136, 7.097921, 17.391502], [0.293282, 7.087976, 22.917925], [-1.403763, 9.051117, 24.846161], [1.993662, 5.121612, 26.851811], [0.291993, 7.086528, 28.489522], [0.288141, 0.203728, 19.000475], [2.84808, 0.700844, 21.007589], [1.113244, 2.64136, 17.359984], [1.138033, 2.665808, 22.92142], [-0.561607, 4.634192, 24.841128], [2.844306, 0.702556, 26.852382], [1.1429, 2.666043, 28.490943], [7.096621, 6.110653, 18.988847], [-2.263472, 6.601306, 20.994511], [-3.965347, 8.58023, 17.340175], [-3.960802, 8.562483, 22.924896], [0.291454, 0.212041, 24.850782], [-2.261524, 6.596153, 26.852535], [-3.962385, 8.559373, 28.492164], [7.948113, 1.685041, 18.971311], [10.492033, 2.180068, 20.999894], [8.778273, 4.165949, 17.343242], [8.795564, 4.14222, 22.920303], [7.093842, 6.10378, 24.84914], [10.498663, 2.174755, 26.852765], [8.798034, 4.141981, 28.491663], [2.861375, 7.576626, 19.001437], [5.39694, 8.065801, 21.022545], [3.718271, 10.026152, 17.339752], [3.69484, 10.033697, 22.922491], [7.948148, 1.688193, 24.849137], [5.396454, 8.068922, 26.852666], [3.695618, 10.03536, 28.492214]]}}, "notes_on_the_results": {"warnings": ["One barrier is too near zero for this method to settle the type of alignment."]}, "run_times": ["HSE06 bands of a free sheet in our DFT code, on 12×12 k-points (7 atoms): 84 s on 16 vCPUs (Intel Xeon).", "HSE06 bands of a free sheet with spin–orbit coupling in our DFT code, on 12×12 k-points (7 atoms): 1,118 s on 16 vCPUs (Intel Xeon).", "r²SCAN bands of a free sheet with spin–orbit coupling in our DFT code, on 24×24 k-points (7 atoms): 52 s on 16 vCPUs (Intel Xeon).", "relaxation in r²SCAN+rVV10, in our DFT code (94 atoms): 191 s on 16 vCPUs (Intel Xeon).", "single point in r²SCAN+rVV10, in our DFT code, 3 runs (45 to 94 atoms): 20 to 51 s each on 16 vCPUs (AMD EPYC)."]}